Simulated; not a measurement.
{"formula": "LiCrGe2O6", "space_group": "P2_1/c", "property": "relaxed structure and ground state", "method": {"name": "BLYP", "program": "dft", "in_general": "The crystal is relaxed with density functional theory in a plane-wave PAW code, using BLYP, a GGA functional, with spin. DFT starts from a learned potential's guess (PET-MAD or PET-OMat) where that lies near the starting structure, and from the starting structure too where the guess goes far. A few collinear magnetic orders are tried wherever a moment survives, and the relaxation keeps the starting symmetry unless such an order lowers it. All this is at 0 K, for perfectly ordered crystals, without zero-point energy, spin–orbit coupling, a Hubbard U or long-range dispersion forces."}, "values": {"volume_Å3_per_atom": 11.59, "density_g_per_cm3": 4.3, "formation_energy_eV_per_atom": -1.854, "band_gap_eV": 1.88, "least_direct_gap_eV": 1.88, "magnetic_order": "antiferromagnetic", "net_spin_moment_μB_per_formula_unit": 0.0, "largest_atomic_spin_moment_μB": 2.33}, "structure": {"cell": {"a": 9.736, "b": 8.923, "c": 5.473, "beta": 102.76}, "sites": [["Li", "4e", 0.2477, 0.0044, 0.4723], ["Cr", "4e", 0.2495, 0.6575, 0.465], ["Ge", "4e", 0.0521, 0.1579, 0.8206], ["Ge", "4e", 0.4515, 0.1567, 0.2244], ["O", "4e", 0.1105, 0.1912, 0.1506], ["O", "4e", 0.1346, 0.5061, 0.249], ["O", "4e", 0.1385, 0.6665, 0.7466], ["O", "4e", 0.3588, 0.6675, 0.1895], ["O", "4e", 0.382, 0.206, 0.4919], ["O", "4e", 0.3836, 0.5243, 0.671]], "relaxed_in": "BLYP", "starting_structure": "a measured one from the Crystallography Open Database", "before_relaxation": {"space_group": "P2_1/c", "cell": {"a": 9.52, "b": 8.719, "c": 5.341, "beta": 103.15}, "sites": [["Li", "4e", 0.2429, 0.0141, 0.4639], ["Cr", "4e", 0.2487, 0.6599, 0.4614], ["Ge", "4e", 0.0542, 0.1584, 0.8246], ["Ge", "4e", 0.4532, 0.1556, 0.2266], ["O", "4e", 0.1129, 0.1891, 0.1577], ["O", "4e", 0.1308, 0.5072, 0.2447], ["O", "4e", 0.1359, 0.6679, 0.7409], ["O", "4e", 0.3573, 0.6675, 0.1841], ["O", "4e", 0.3824, 0.2094, 0.4903], ["O", "4e", 0.3858, 0.5259, 0.6688]]}}, "measured": ["Measured at 295 K: a = 9.520 Å, b = 8.719 Å, c = 5.341 Å and β = 103.15° (Redhammer et al., Acta Crystallographica C, 2008; COD 2016855). The relaxed volume is 7.4% larger. In the measured cell, the relaxed fractional coordinates put every atom within 0.11 Å of its measured place."], "notes_on_the_results": {"notes": ["Relaxed LiCrGe₂O₆: space group P2_1/c, 40 atoms in the primitive cell, 11.59 Å³ per atom, 4.30 g/cm³", "Neighbours: Li has 6 O at 2.06 to 2.57 Å [LiO₆ octahedron, uneven bonds, angles 73 to 114°]. Cr has 6 O at 1.93 to 2.12 Å [CrO₆ octahedron, angles 80 to 99°]. Ge1 and Ge2 have 4 O at 1.75 to 1.81 Å [GeO₄ tetrahedron, angles 100 to 119°]. O1 has 2 Ge at 1.79 and 1.80 Å (125° apart) and 1 Li at 2.57 Å. O2 has 1 Ge at 1.75 Å, 1 Cr at 1.97 Å and 1 Li at 2.06 Å. O3 and O4 have 1 Ge at 1.80 to 1.81 Å, 2 Cr at 2.03 to 2.12 Å and 1 Li at 2.09 to 2.10 Å. O5 has 2 Ge at 1.79 and 1.80 Å (127° apart) and 1 Li at 2.21 Å. O6 has 1 Ge at 1.75 Å, 1 Cr at 1.93 Å (Ge–O–Cr 148°) and 1 Li at 2.35 Å. The shortest Li–Ge distance is 2.97 Å, Li–Cr 3.06 Å, Ge–Ge 3.19 Å, Cr–Cr 3.20 Å and Cr–Ge 3.30 Å.", "Formation energy: −1.854 eV per atom, from bcc Li (space group Im-3m), antiferromagnetic bcc Cr (space group Im-3m), Ge (space group Fd-3m) and O₂ molecules.", "Magnetism: antiferromagnetic, with no net moment. Spins are opposed in all of the Cr–Cr pairs at 3.20 Å. The spins form alternating (1 0 −1) layers, 2.6 Å apart. The moments within atomic spheres, whose radii are about 0.4 of each atom's shortest bond and so grow with it, are Cr ±2.33 μB.", "This is the lowest state found from 14 collinear starts. On the structure relaxed from parallel spins, rougher runs with fewer k-points give the states these energies in meV per Cr, by the share of Cr–Cr pairs that are opposed: this order (all at 3.21 Å, all at 5.56 Å and all at 5.69 Å), −1.2; half at 3.21 Å, all at 5.56 Å and all at 5.69 Å, −1.0; half at 3.21 Å, none at 5.56 Å and all at 5.69 Å, −0.9; none at 3.21 Å, none at 5.56 Å and all at 5.69 Å, −0.8; parallel, 0. With each relaxed and with the full k-points, this state lies 1.8 meV per Cr below parallel spins. The list leaves out further states, from −0.7 up.", "Band gap (BLYP): 1.88 eV, direct, at Γ. The valence bands are as high at the zone-boundary point k = (0.5, 0, −0.5), to within 0.01 eV. Here k is in the reciprocal axes of the conventional cell."]}, "run_times": {"this_calculation": ["BLYP single point, 7 runs (40 atoms): from 18 s (16 k-points, light settings) to 51 s (24 k-points, spin-polarised) on 4 vCPUs (Intel Xeon), summing to 3.9 min.", "BLYP single point, 13 runs (spin-polarised): from 9 s (80 atoms, 8 k-points, light settings) to 63 s (40 atoms, 84 k-points) on 16 vCPUs, summing to 4.9 min.", "BLYP relaxation, 2 runs (40 atoms, spin-polarised): 19 s (24 k-points, 7 steps) and 1.7 min (84 k-points, 5 steps) on 16 vCPUs.", "BLYP single point with band energies, 2 runs (40 atoms, 84 k-points, spin-polarised): 82 s (bands at 20 k-points) and 2.3 min (bands at 58 k-points) on 16 vCPUs.", "Together these used 3.1 vCPU-hours."]}}